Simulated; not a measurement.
{"layers_of": "P", "formula": "P", "series": "Only the coverage changes.", "face": "CoSi₂(111)", "about": "Part of a network of reactions for the thermal atomic layer deposition of CoSi2 on itself. The slab was cut from the crystal at rev-vdW-DF2's lattice (a = 5.349 Å), and is 10.7 Å thick, with its lowest 50% of atoms held and Si outermost. In rev-vdW-DF2 it had the lowest surface energy of 18 endings of 9 low-index faces that aren't polar, each in its smallest cell, at chemical potentials midway between those of the film's equilibria with its two neighbouring solids. In rev-vdW-DF2's tests of this slab with Cl, CO and an adatom, a finer k-mesh than the energies' moved an energy of adsorption by up to 0.02 eV (1.6%), a wider cell (where the site was the same) by 0.01 eV (1.2%), and more held layers by 0.09 eV (7.5%), where the percentages are of those energies' mean size.", "method": "Plane-wave PAW DFT in our DFT code. rev-vdW-DF2 made the structures and vibrations, from starts that learned potentials proposed, and r²SCAN+rVV10, optB88-vdW and RPBE are single points on those structures. optB88-vdW is close kin to rev-vdW-DF2, so their agreement shows little. RPBE has no dispersion, so it binds large fragments too weakly, to the slab and to each other. A star marks what is adsorbed. Energies are electronic, with no zero-point energy unless they say so. PET-MAD ran with D3 dispersion. The slab is Co36Si72, with its lowest 54 atoms held, in a cell of 1.12 nm² by 27.5 Å, with a dipole correction. Its k-mesh is 2×2 shifted for structures and 3×3 shifted for energies, which are extrapolated from a Gaussian smearing of 0.2 eV. Each energy had a search for lower electronic states. rev-vdW-DF2's also tested for a magnet, and the other methods have spin only where it found one. Each layer is the lowest that was found with every copy whole and touching the slab, and with no atom of the slab over about 1.8 Å from its site. It has to repeat with the cell, so an order that doesn't fit is missed. Copies may not come within bonding distance, of about 1.25 single bonds, except by metal, Si or B atoms, or as bare P. Nothing here tests a layer against breaking up, or against a compound of the film.", "known_errors": ["Against 9 binding energies of H, O and small molecules on Ru, Rh and Ir, derived from measurements, the mean absolute error was 0.33 eV (29% of the mean size) in rev-vdW-DF2, 0.49 (43%) in r²SCAN+rVV10, 0.33 (29%) in optB88-vdW and 0.29 (25%) in RPBE. In rev-vdW-DF2, all of them were too strong. RPBE's error is mostly that of NH₃ and two alkanes, which it binds too weakly or not at all. In rev-vdW-DF2, 7 differences between them of over 0.2 eV (0.61 on average) were 25% off, and 100% had the right sign. So rev-vdW-DF2 missed our pass mark (0.2 eV and 25%, with differences under 50% off and 85% right in sign). Trends between faces are barely tested. No measured case had a halogen, a precursor or a large ligand, or was on Mo or a compound.", "Against the 7 densest layers seen in vacuum on Ru and Rh, the mean absolute error was 0.10 of a layer (17% of the mean size) in rev-vdW-DF2, 0.14 (23%) in r²SCAN+rVV10, 0.10 (17%) in optB88-vdW and 0.08 (14%) in RPBE. Ours end where one more molecule binds by under 30 kT, partly at assumed temperatures, and Cl's and Br's were 56% and 31% too dense in rev-vdW-DF2, though slow sticking may limit the measured ones. Against 2 measured falls of binding with coverage on Ru, the mean absolute error was 0.18 eV (41% of the mean size) in rev-vdW-DF2, 0.15 (34%) in r²SCAN+rVV10, 0.18 (40%) in optB88-vdW and 0.07 (16%) in RPBE. So rev-vdW-DF2 met our pass mark (20% in the layers, and 0.2 eV and 50% in the falls). No measured case was of a large ligand, or on Mo or a compound.", "For 42 random fragments and faces, a search twice as long from another seed differed by 0.010 eV a copy on average over 216 counts (4% of their mean change with coverage), and 0.24 at worst, where no atom of the slab had moved by over 0.8 Å. Where one had, it was 0.037 eV a copy on average over 69 counts (11% of their mean change with coverage), and 0.23 at worst.", "In 54 random cases with no spin in the narrower cells, VASP's r²SCAN+rVV10 gave the changes in a copy's mean energy with coverage within 0.011 eV of this program's on average (2.4% of their mean size), and 0.05 eV at worst."], "search": "At each count the learned potential PET-MAD began 64 to 112 relaxations, of ordered and random arrangements and of changes to the lowest. Another learned potential also ranked the lowest, with short anneals. DFT relaxed up to 4 of each count, and a lower one may exist.", "reaction": "PH3(g) → P* + 1.5 H2(g)", "how_to_read": "A further copy's energy is the mean for those added since the row before. Structures have z from the clean slab's highest atom. Only the last listed copy vibrates, with everything else still, and it needn't be a typical one.", "clean_face_in_rev-vdW-DF2": {"sides_Å": [[11.35, 0.0], [-5.67, 9.83]], "repeats_of_its_smallest_cell": 9, "work_function_eV": 5.15, "highest_atoms_Å": "Si 0.03 2.17 -1.44; Si -1.86 5.44 -1.44; Si -3.75 8.72 -1.44; Si 3.81 2.17 -1.44; Si 1.92 5.44 -1.44; Si 0.03 8.72 -1.44; Si 7.59 2.17 -1.44; Si 5.70 5.44 -1.44; Si 3.81 8.72 -1.44; Co 1.92 1.08 -0.68; Co 0.03 4.35 -0.68; Co -1.86 7.63 -0.68; Co 5.70 1.08 -0.68; Co 3.81 4.35 -0.68; Co 1.92 7.63 -0.68; Co 9.48 1.08 -0.68; Co 7.59 4.35 -0.68; Co 5.70 7.63 -0.68; Si 11.37 -0.01 0.00; Si 9.48 3.26 0.00; Si 7.59 6.54 0.00; Si 3.80 -0.01 0.00; Si 1.91 3.26 0.00; Si 0.02 6.54 0.00; Si 7.59 -0.01 0.00; Si 5.70 3.26 0.00; Si 3.80 6.54 0.00"}, "layers": [{"copies": 1, "per_nm²": 0.9, "in_rev-vdW-DF2": {"copies_by_their_bonds": {"P to 1 Co and 3 Si": 1}, "bonds_to_the_slab_Å": {"P–Co": "2.29", "P–Si": "2.43 to 2.44"}, "mean_bader_charge_e": -0.64, "work_function_eV": 5.17, "largest_move_of_a_slab_atom_Å": 0.26, "the_last_copy's_wavenumbers_cm-1": "188 188 299", "structure_Å": "P 5.69 1.08 1.35"}}, {"copies": 3, "per_nm²": 2.7, "mean_of_all_copies_eV": {"rev-vdW-DF2": -0.78, "r²SCAN+rVV10": -0.83, "optB88-vdW": -0.67, "RPBE": -0.48}, "in_rev-vdW-DF2": {"copies_by_their_bonds": {"P to 1 Co and 2 Si": 3}, "bonds_to_the_slab_Å": {"P–Co": "2.30", "P–Si": "2.52 to 2.53"}, "to_the_nearest_other_copy_Å": "2.42 to 2.43", "contacts_of_bonding_length_between_copies": {"P–P": 3}, "mean_bader_charge_e": -0.22, "work_function_eV": 5.08, "largest_move_of_a_slab_atom_Å": 0.12, "the_last_copy's_wavenumbers_cm-1": "162 201 300", "structure_Å": "P 1.21 1.48 1.60; P 10.13 1.49 1.60; P 0.00 3.58 1.60"}}, {"copies": 6, "per_nm²": 5.4, "mean_of_all_copies_eV": {"rev-vdW-DF2": -0.77, "r²SCAN+rVV10": -0.76, "optB88-vdW": -0.73, "RPBE": -0.47}, "in_rev-vdW-DF2": {"copies_by_their_bonds": {"P to 1 Co and 2 Si": 4, "P to 1 Co and 3 Si": 2}, "bonds_to_the_slab_Å": {"P–Co": "2.31 to 2.35", "P–Si": "2.29 to 2.80"}, "to_the_nearest_other_copy_Å": "2.34 to 3.94", "contacts_of_bonding_length_between_copies": {"P–P": 2}, "mean_bader_charge_e": -0.51, "work_function_eV": 5.33, "largest_move_of_a_slab_atom_Å": 0.69, "the_last_copy_is_bonded": "P to 1 Co and 2 Si", "the_last_copy's_wavenumbers_cm-1": "161 209 305", "structure_Å": "P 1.84 7.61 1.48; P 7.10 5.07 1.67; P 5.77 7.02 1.66; P 10.18 1.45 1.61; P 3.68 4.13 1.50; P -0.10 3.53 1.64"}}, {"copies": 9, "per_nm²": 8.1, "mean_of_all_copies_eV": {"rev-vdW-DF2": -0.74, "r²SCAN+rVV10": -0.73, "optB88-vdW": -0.68, "RPBE": -0.4}, "in_rev-vdW-DF2": {"copies_by_their_bonds": {"P to 1 Co and 2 Si": 5, "P to 1 Co and 3 Si": 4}, "bonds_to_the_slab_Å": {"P–Co": "2.25 to 2.31", "P–Si": "2.38 to 2.55"}, "to_the_nearest_other_copy_Å": "2.29 to 3.75", "contacts_of_bonding_length_between_copies": {"P–P": 4}, "mean_bader_charge_e": -0.39, "work_function_eV": 5.23, "largest_move_of_a_slab_atom_Å": 0.63, "the_last_copy_is_bonded": "P to 1 Co and 3 Si", "the_last_copy's_wavenumbers_cm-1": "181 213 302", "structure_Å": "P 5.62 7.67 1.53; P 3.82 4.38 1.49; P 0.02 3.64 1.68; P 10.16 1.49 1.67; P 5.83 0.32 1.67; P 1.31 8.17 1.67; P 1.27 1.46 1.68; P -1.91 7.62 1.55; P 7.57 4.29 1.53"}}, {"copies": 12, "per_nm²": 10.8, "mean_of_all_copies_eV": {"rev-vdW-DF2": -0.64, "r²SCAN+rVV10": -0.65, "optB88-vdW": -0.56, "RPBE": -0.27}, "in_rev-vdW-DF2": {"copies_by_their_bonds": {"P to 1 Co and 2 Si": 7, "P to 1 Si": 3, "P to 1 Co and 1 Si": 2}, "bonds_to_the_slab_Å": {"P–Co": "2.22 to 2.39", "P–Si": "2.26 to 2.83"}, "to_the_nearest_other_copy_Å": "2.23 to 2.38", "contacts_of_bonding_length_between_copies": {"P–P": 10}, "mean_bader_charge_e": -0.31, "work_function_eV": 5.17, "largest_move_of_a_slab_atom_Å": 0.2, "the_last_copy_is_bonded": "P to 1 Co and 2 Si", "the_last_copy's_wavenumbers_cm-1": "195 240 289", "structure_Å": "P 0.00 5.11 1.63; P 2.10 1.37 1.54; P 6.05 7.62 1.57; P 5.67 1.65 1.49; P 3.98 0.46 2.35; P 8.04 4.87 1.60; P -5.10 9.76 2.38; P 7.45 0.64 2.38; P 9.37 1.56 1.62; P -1.80 6.67 1.64; P 3.35 4.96 1.61; P 1.82 6.69 1.64"}}, {"copies": 15, "per_nm²": 13.5, "mean_of_all_copies_eV": {"rev-vdW-DF2": -0.55, "r²SCAN+rVV10": -0.56, "optB88-vdW": -0.48, "RPBE": -0.17}, "in_rev-vdW-DF2": {"copies_by_their_bonds": {"P to 1 Co and 2 Si": 8, "P to 1 Si": 6, "P to 1 Co and 3 Si": 1}, "bonds_to_the_slab_Å": {"P–Co": "2.19 to 2.46", "P–Si": "2.28 to 2.85"}, "to_the_nearest_other_copy_Å": "2.22 to 2.29", "contacts_of_bonding_length_between_copies": {"P–P": 16}, "mean_bader_charge_e": -0.2, "work_function_eV": 4.95, "largest_move_of_a_slab_atom_Å": 0.18, "the_last_copy_is_bonded": "P to 1 Co and 2 Si", "the_last_copy's_wavenumbers_cm-1": "219 273 298", "structure_Å": "P 3.69 4.43 1.62; P 0.13 6.15 2.58; P 1.96 3.39 2.68; P 4.99 9.65 2.30; P 5.56 3.49 2.41; P 0.09 4.13 1.63; P 8.89 1.08 1.56; P 1.89 1.41 1.67; P -1.89 6.93 1.61; P 5.53 1.36 1.71; P 3.69 0.33 2.41; P 8.16 5.06 1.60; P 3.54 6.44 2.68; P 1.76 7.47 1.71; P 5.26 7.52 1.68"}}, {"copies": 18, "per_nm²": 16.1, "mean_of_all_copies_eV": {"rev-vdW-DF2": -0.49, "r²SCAN+rVV10": -0.48, "optB88-vdW": -0.41, "RPBE": -0.08}, "in_rev-vdW-DF2": {"copies_by_their_bonds": {"P to 1 Co and 2 Si": 6, "P to 1 Si": 6, "P to 1 Co and 3 Si": 3, "no bond to the slab": 3}, "bonds_to_the_slab_Å": {"P–Co": "2.20 to 2.38", "P–Si": "2.33 to 2.84"}, "to_the_nearest_other_copy_Å": "2.21 to 2.24", "contacts_of_bonding_length_between_copies": {"P–P": 23}, "mean_bader_charge_e": -0.17, "work_function_eV": 4.86, "largest_move_of_a_slab_atom_Å": 0.27, "the_last_copy_is_bonded": "P to 1 Si", "the_last_copy's_wavenumbers_cm-1": "205 289 311", "structure_Å": "P -2.25 8.18 1.62; P 5.71 7.18 1.72; P 5.42 1.15 1.60; P 0.58 4.43 1.61; P 9.82 1.38 1.72; P 3.84 4.16 1.60; P 5.49 3.09 2.71; P -3.86 5.96 2.29; P -1.41 3.54 2.29; P 3.82 6.22 2.44; P -0.48 6.90 2.29; P 7.29 3.81 1.61; P 1.46 7.85 1.72; P 1.53 9.96 2.44; P -1.98 10.08 2.71; P 2.11 3.25 2.70; P 2.03 1.29 1.60; P 5.93 10.09 2.44"}}], "denser_layers": "With 19 copies PET-MAD's relaxations left no such layer: a copy rose out of contact with the slab (32 starts). DFT didn't try that count. So the last row is where the search ended, and a real layer may saturate before or after it.", "whether_the_methods_agree_on_further_copies": {"margin_eV": 0.05, "on_each_member's_sign": {"agree": 4, "disagree": 3}, "on_each_pair's_order": {"agree": 18, "disagree": 2, "too_close_to_tell": 1}}, "run_times": ["a search for a fragment's layers with the learned potential PET-MAD (132 atoms): 2,780 s on 16 vCPUs (AMD EPYC).", "anneals by molecular dynamics, and relaxations with a learned potential, and not DFT, 7 runs (109 to 126 atoms): 64 to 105 s each on one shared H100.", "relaxations with a learned potential, and not DFT, 7 runs (109 to 126 atoms): 1 to 2 s each on one shared H100.", "rev-vdW-DF2 relaxation of a slab in our DFT code, 27 runs (108 to 126 atoms): 32 to 160 s each on 16 vCPUs (AMD EPYC).", "rev-vdW-DF2 single point on a slab in our DFT code, with a search for lower electronic states, 9 runs (108 to 126 atoms): 19 to 620 s each on 16 vCPUs (AMD EPYC, Intel Xeon).", "r²SCAN+rVV10 single point on a slab in our DFT code, with a search for lower electronic states, 8 runs (108 to 126 atoms): 115 to 348 s each on 16 vCPUs (AMD EPYC).", "optB88-vdW single point on a slab in our DFT code, with a search for lower electronic states, 8 runs (108 to 126 atoms): 45 to 102 s each on 16 vCPUs (AMD EPYC).", "RPBE single point on a slab in our DFT code, with a search for lower electronic states, 8 runs (108 to 126 atoms): 34 to 81 s each on 16 vCPUs (AMD EPYC).", "rev-vdW-DF2 force constants of an adsorbate by finite differences in our DFT code, 7 runs (109 to 126 atoms): 109 to 172 s each on 16 vCPUs (AMD EPYC)."]}